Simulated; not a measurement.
{"formula": "FeCo3Ir4", "space_group": "I4/mmm", "property": "Bader charges", "method": {"name": "r²SCAN, with Bader's analysis of the density", "program": "our DFT code", "known_error": "In our tests on over 100 crystals, our DFT code's and VASP's mean charges of an element differed by 0.01 e in the median, and by about 0.3 e at most, in perchlorates, where our DFT code's match a calculation with all the electrons."}, "notes": ["Sites are numbered by element in the order of the structure's list, and are given only where an element's atoms differ by 0.05 e or more.", "A Bader charge is not an oxidation state: in a salt it's usually smaller, and in an alloy it also counts how the atoms share the space.", "Our own script averages the atoms' charges, and gives any maximum of the density on a bond between two like atoms of a non-metal or metalloid to those atoms.", "Electrons between the atoms, as in an electride, count as an atom's unless the density has a maximum there.", "The values leave out spin–orbit coupling.", "The remaining notes are on the crystal's structure and ground state.", "r²SCAN puts the magnetic metals Cr, Fe and Co too low in energy beside many of their compounds, so one that has been made can seem unstable, most of all where that element is among its competing phases.", "r²SCAN can give a metal moments that are too large, or that the real one lacks, and can choose the wrong order."], "structure": {"cell": {"a": 3.805, "c": 14.148}, "sites": [["Fe", "2a", 0, 0, 0], ["Co", "2b", 0, 0, 0.5], ["Co", "4e", 0, 0, 0.2501], ["Ir", "8g", 0, 0.5, 0.1264]], "relaxed_in": "r²SCAN", "starting_structure": "a calculated one from the Alexandria database"}, "values": {"mean_charges_e": {"Fe": 0.78, "Co": 0.46, "Ir": -0.54}, "charges_of_unlike_sites_e": {"Co1": 0.41, "Co2": 0.49}, "mean_basin_volumes_Å3": {"Fe": 9.2, "Co": 9.6, "Ir": 16.1}}, "ground_state": {"method": "r²SCAN", "program": "our DFT code", "energy_above_hull_meV_per_atom": 74, "magnetic_order": "ferrimagnetic", "kind_of_order_is_decided_in_this_method": false}, "run_times": {"this_property": ["Our DFT code, r²SCAN single point with Bader charges (8 atoms, 1,024 k-points, spin-polarised): 1.8 min on 4 vCPUs (AMD EPYC)."]}}